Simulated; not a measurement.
{"material": "amorphous B₅₆Zn₂₁Si₁₅K₈ oxide", "family": "silicate glasses and oxynitrides", "design": {"base": "B", "second": "Si", "second_percent": 15, "third": "Zn", "third_percent": 21, "fourth": "K", "fourth_percent": 8, "nitrogen": 0}, "nominal_atomic_percent": {"B": 23.43, "K": 3.35, "O": 58.16, "Si": 6.28, "Zn": 8.79}, "method": "One cell of this glass, which learned potentials quenched from the melt and DFT then relaxed. One cell's values scatter about the glass's. Springs kept the hot anions from pairing. So fast a quench leaves more disorder than a real glass has, and the composition may really crystallise or unmix. VASP then calculated the cells in r²SCAN+rVV10 at one k-point, without spin. A cell counts as relaxed if no force is over 0.15 eV/Å. A learned potential proposes how the ions follow a strain or a field, and directions in which it slides are pinned. That can leave one cell's modulus a fifth too high. The moduli are Voigt's averages, an upper bound. Neighbours are counted within 1.32 times the cation's usual distance to its three nearest anions, and their means are over the cations. The mean bond length averages each kind of bond's median. The formation energy is from the elements' crystals and molecules, whose runs had their own cutoff and k-meshes, with no correction. The electrons' responses are plain r²SCAN's. The spectrum is of independent electrons on a finer mesh, with the empty bands raised by HSE06's shift. Tauc's line is fitted where α is 30,000 to 200,000 per cm, and no gap is given where it ends well below the cells' lowest transitions. The index is at 633 nm, from ε∞ in a finite field, with that spectrum's dispersion.", "check_against_measurements": {"summary": "Against measurements on dense films and bulk glasses of oxides and oxynitrides, this method's mean error, and its root-mean-square error in a change, were: density 1% low and 5% (45 cases); Young's modulus 18% low and 21% (29 cases); index 1% high and 3% (34 cases); dielectric constant κ 3% low and 37% (76 cases); Tauc gap 13% low and 23% (31 cases, and 1 with no value). Over amorphous materials of all sorts, they were 1% high and 2% for 50 bond lengths, and 1% high and 13% for 53 coordination numbers. No formation energy or thermal conductivity was compared.", "properties": {"density": {"bar": "met", "least_change_taken_as_resolved": "12%"}, "Young's modulus": {"bar": "missed, with an error in a change of 21% (23% among films), against a bar of 11% and 64% for predicting no change", "least_change_taken_as_resolved": "26%"}, "refractive index": {"bar": "missed, with an error in a change of 4.1% among films, against a bar of 3.5% and 19% for predicting no change", "least_change_taken_as_resolved": "7%"}, "dielectric constant κ": {"bar": "missed, with an error in a change of 37% (45% among films), against a bar of 15% and 90% for predicting no change", "least_change_taken_as_resolved": "57%"}, "Tauc gap": {"bar": "missed, with an error in a change of 23%, against a bar of 9% and 39% for predicting no change", "least_change_taken_as_resolved": "26%"}, "mean bond length": {"bar": "missed, with an error in a change of 2.7% among films, against a bar of 2% and 22% for predicting no change", "least_change_taken_as_resolved": "4%"}, "mean coordination number": {"bar": "missed, with an error in a change of 13% (15% among films), against a bar of 10% and 69% for predicting no change", "least_change_taken_as_resolved": "17%"}}}, "atoms_in_the_cell": {"B": 24, "K": 4, "O": 59, "Si": 6, "Zn": 9}, "density_g_per_cm3": 2.638, "youngs_modulus_gpa": 33.985, "mean_coordination": 3.814, "mean_bond_length_angstrom": 1.826, "formation_energy_ev_per_atom": -2.41, "bulk_modulus_gpa": 23.246, "shear_modulus_gpa": 13.525, "failures": [], "structure_from_the_learned_potential": {"cubic_cell_side_angstrom": 10.997, "positions_angstrom": {"B": [[5.383, 0.747, 1.042], [4.796, 6.15, 9.012], [10.474, 2.128, 5.48], [7.662, 10.016, 7.258], [5.293, 2.829, 5.75], [5.684, 2.857, 10.989], [2.845, 5.051, 3.093], [3.837, 7.605, 7.347], [8.387, 3.284, 2.554], [0.311, 7.042, 9.112], [8.856, 7.192, 9.793], [0.117, 9.45, 8.297], [10.39, 3.693, 3.735], [1.742, 5.364, 5.503], [3.073, 10.866, 0.682], [2.421, 2.405, 9.286], [9.306, 9.698, 10.176], [7.942, 3.629, 0.041], [9.094, 4.393, 7.45], [4.438, 1.014, 8.859], [9.133, 3.29, 9.069], [6.685, 6.24, 10.761], [10.902, 9.304, 3.656], [5.447, 10.252, 7.771]], "K": [[5.882, 8.976, 10.699], [6.135, 7.206, 3.825], [10.863, 1.539, 0.405], [1.727, 7.859, 1.672]], "O": [[1.071, 10.538, 8.217], [9.93, 9.805, 4.578], [7.694, 6.455, 9.858], [0.016, 1.258, 6.331], [4.229, 6.732, 6.321], [9.527, 7.331, 5.107], [9.103, 10.584, 0.146], [8.822, 8.406, 10.436], [4.478, 10.743, 1.015], [7.561, 3.171, 3.638], [4.961, 4.155, 5.81], [8.036, 3.866, 8.128], [6.62, 2.529, 5.967], [7.409, 0.601, 4.313], [7.795, 3.576, 1.399], [4.429, 1.868, 5.346], [9.926, 6.721, 9.11], [0.681, 8.383, 9.105], [6.19, 0.965, 2.112], [4.952, 10.577, 3.998], [2.137, 5.519, 4.24], [6.756, 3.468, 10.359], [5.275, 10.513, 6.46], [5.312, 1.797, 8.25], [9.038, 1.897, 9.05], [9.754, 3.058, 2.684], [9.853, 9.973, 8.912], [5.642, 1.482, 10.914], [4.439, 7.412, 8.596], [2.403, 0.945, 1.123], [5.385, 6.068, 10.233], [6.617, 9.666, 8.149], [10.541, 9.219, 2.359], [9.11, 2.28, 5.542], [0.164, 2.966, 4.622], [10.852, 8.942, 6.892], [0.548, 5.857, 5.975], [9.119, 3.804, 10.415], [6.715, 6.233, 1.099], [8.207, 8.984, 6.545], [1.915, 3.189, 10.266], [4.499, 5.038, 8.28], [10.091, 5.015, 3.921], [1.108, 8.869, 4.106], [2.502, 4.804, 6.516], [3.933, 5.828, 2.758], [3.305, 1.376, 9.526], [1.971, 2.608, 8.012], [2.946, 8.584, 7.249], [2.589, 9.768, 0.034], [10.2, 3.932, 8.173], [1.251, 6.116, 9.16], [8.038, 0.294, 7.158], [7.093, 9.525, 2.666], [2.767, 10.942, 5.667], [4.719, 3.513, 0.658], [9.034, 5.128, 6.329], [2.322, 4.037, 2.41], [4.51, 10.578, 8.743]], "Si": [[6.404, 10.84, 3.275], [9.637, 8.806, 5.808], [10.079, 5.845, 5.326], [4.313, 0.226, 5.352], [4.067, 5.135, 6.708], [7.697, 2.087, 4.843]], "Zn": [[1.802, 0.985, 6.995], [9.884, 0.729, 7.828], [5.062, 5.232, 1.41], [1.094, 4.327, 8.667], [1.766, 9.171, 5.827], [2.808, 2.827, 1.047], [2.514, 9.568, 9.156], [8.814, 9.69, 1.848], [7.202, 1.917, 8.103]]}}, "structure_relaxed_by_dft": {"cubic_cell_side_angstrom": 11.004, "positions_angstrom": {"B": [[5.417, 0.75, 1.031], [4.774, 6.166, 9.045], [10.493, 2.129, 5.476], [7.674, 10.044, 7.264], [5.307, 2.836, 5.773], [5.699, 2.865, 10.978], [2.845, 5.048, 3.104], [3.816, 7.616, 7.362], [8.397, 3.276, 2.547], [0.319, 7.04, 9.104], [8.866, 7.169, 9.808], [0.096, 9.455, 8.305], [10.408, 3.699, 3.733], [1.736, 5.366, 5.51], [3.094, 10.868, 0.663], [2.421, 2.406, 9.317], [9.275, 9.691, 10.179], [7.955, 3.64, 0.03], [9.103, 4.386, 7.445], [4.452, 1.031, 8.874], [9.166, 3.283, 9.076], [6.687, 6.229, 10.787], [10.908, 9.326, 3.645], [5.448, 10.275, 7.774]], "K": [[5.887, 8.993, 10.684], [6.118, 7.205, 3.823], [10.852, 1.504, 0.408], [1.741, 7.884, 1.686]], "O": [[1.042, 10.559, 8.234], [9.924, 9.821, 4.567], [7.705, 6.432, 9.886], [0.025, 1.252, 6.322], [4.2, 6.73, 6.343], [9.536, 7.346, 5.108], [9.039, 10.587, 0.13], [8.834, 8.384, 10.454], [4.499, 10.767, 1.011], [7.57, 3.155, 3.632], [4.968, 4.161, 5.859], [8.051, 3.843, 8.125], [6.639, 2.54, 5.974], [7.411, 0.594, 4.328], [7.802, 3.549, 1.386], [4.443, 1.876, 5.358], [9.942, 6.701, 9.122], [0.671, 8.39, 9.11], [6.228, 0.955, 2.104], [4.95, 10.603, 3.99], [2.133, 5.52, 4.248], [6.762, 3.501, 10.355], [5.27, 10.523, 6.459], [5.327, 1.808, 8.248], [9.09, 1.891, 9.073], [9.766, 3.066, 2.682], [9.828, 9.961, 8.913], [5.689, 1.486, 10.911], [4.424, 7.43, 8.613], [2.407, 0.93, 1.106], [5.38, 6.094, 10.258], [6.625, 9.702, 8.156], [10.55, 9.256, 2.341], [9.127, 2.285, 5.531], [0.176, 2.971, 4.621], [10.851, 8.956, 6.89], [0.545, 5.869, 5.98], [9.134, 3.824, 10.411], [6.721, 6.202, 1.119], [8.207, 9.013, 6.538], [1.896, 3.189, 10.29], [4.465, 5.051, 8.316], [10.1, 5.021, 3.93], [1.102, 8.883, 4.108], [2.491, 4.787, 6.521], [3.933, 5.833, 2.764], [3.334, 1.405, 9.559], [1.973, 2.597, 8.036], [2.935, 8.606, 7.258], [2.639, 9.757, 0.008], [10.22, 3.929, 8.16], [1.276, 6.125, 9.123], [8.055, 0.317, 7.169], [7.087, 9.516, 2.681], [2.766, 10.956, 5.671], [4.716, 3.501, 0.641], [9.037, 5.14, 6.336], [2.33, 4.02, 2.433], [4.509, 10.602, 8.745]], "Si": [[6.414, 10.844, 3.28], [9.637, 8.825, 5.803], [10.081, 5.858, 5.329], [4.312, 0.237, 5.351], [4.051, 5.132, 6.738], [7.707, 2.083, 4.851]], "Zn": [[1.806, 0.997, 6.996], [9.918, 0.723, 7.837], [5.06, 5.2, 1.421], [1.09, 4.328, 8.668], [1.756, 9.198, 5.832], [2.811, 2.814, 1.059], [2.513, 9.56, 9.141], [8.804, 9.684, 1.843], [7.22, 1.923, 8.107]]}}, "run_times": ["melt and quench on the learned potential PET-MAD-S 1.6 (with VASP's single points, to correct its pressure), 6 runs (98 to 102 atoms): 7,270 to 8,060 s each on 4 vCPUs (AMD EPYC).", "r²SCAN+rVV10 relaxation in VASP, 6 runs (98 to 102 atoms): 639 to 3,858 s each on 16 vCPUs (AMD EPYC, Intel Xeon).", "r²SCAN response to a field in VASP, 4 runs (98 to 102 atoms): 689 to 2,084 s each on 16 vCPUs (AMD EPYC, Intel Xeon).", "r²SCAN+rVV10 force constants in VASP, 4 runs (98 to 102 atoms): 929 to 1,982 s each on 16 vCPUs (AMD EPYC, Intel Xeon).", "r²SCAN+rVV10 elastic constants in VASP, 6 runs (98 to 102 atoms): 1,375 to 2,979 s each on 16 vCPUs (AMD EPYC, Intel Xeon).", "HSE06 levels in VASP, 4 runs (98 to 102 atoms): 129 to 182 s each on 16 vCPUs (AMD EPYC, Intel Xeon).", "r²SCAN optical spectrum in VASP, 4 runs (98 to 102 atoms): 469 to 864 s each on 16 vCPUs (AMD EPYC, Intel Xeon)."]}